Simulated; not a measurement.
{"formula": "Ca2LaAg3", "space_group": "Cmmm", "property": "plasma frequency and Fermi velocity", "method": {"name": "r²SCAN", "program": "The DFT code and BoltzTraP2 26.3.1", "known_error": "In our tests on 28 metals, its plasma frequencies missed the measured ones by 13% in the median and were mostly too high, most of all in the magnets Fe and FeSn, at 1.7 and 2.6 times the measured."}, "notes": ["BoltzTraP2 interpolated the bands from 1519 irreducible k-points. The sums over the Fermi surface are at 300 K, without spin–orbit coupling. The plasma frequency is Drude's, unscreened. All electrons are taken to have one mean free path λ, which isn't calculated. Correlations that make electrons heavier are left out."], "values": {"plasma_frequency_eV": 4.34, "rms_fermi_velocity_1e5_m_per_s": 5.33, "resistivity_times_mean_free_path_1e-16_ohm_m2": 15.0, "lowest_plasma_frequency_eV": 3.63, "highest_plasma_frequency_eV": 4.8, "resistivity_times_mean_free_path_along_best_axis_1e-16_ohm_m2": 13.4, "resistivity_times_mean_free_path_along_worst_axis_1e-16_ohm_m2": 19.2}, "structure": {"cell": {"a": 5.308, "b": 15.863, "c": 3.691}, "sites": [["Ca", "4i", 0, 0.3313, 0], ["La", "2a", 0, 0, 0], ["Ag", "2c", 0.5, 0, 0.5], ["Ag", "4j", 0, 0.1675, 0.5]], "relaxed_in": "r²SCAN", "starting_structure": "a calculated one from the Alexandria database"}, "ground_state": {"method": "r²SCAN", "program": "dft", "energy_above_hull_meV_per_atom": 25, "magnetic_order": "none"}, "notes_on_the_results": {"notes": ["The plasma frequency is 4.80 eV along c, 4.49 along a and 3.63 along b, with a root mean square of 4.34. On their own k-mesh, these sums have 0.66 states per eV and atom at the Fermi level.", "The resistivity times λ is 13.4 × 10⁻¹⁶ Ω m² along a, 13.6 along c and 19.2 along b, with a harmonic mean of 15.0."]}, "run_times": {"this_property": ["r²SCAN single point with band energies (6 atoms, 288 k-points, bands at 100 k-points): 14 s on 4 vCPUs (Intel Xeon).", "r²SCAN single point with band energies, 6 runs (6 atoms, 288 k-points): from 6 s (bands at 224 k-points) to 19 s (bands at 320 k-points) on 16 vCPUs, summing to 66 s.", "BoltzTraP2, band interpolation and Boltzmann transport, 4 runs (6 atoms, 5 bands): from 6 s (100 irreducible k-points) to 15 s (1,519 irreducible k-points) on 4 vCPUs (AMD EPYC), summing to 38 s.", "Together these used 21 vCPU-minutes."]}}